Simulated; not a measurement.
{"formula": "TaRu7", "space_group": "P-6m2", "property": "optical response and colour of a metal", "method": {"name": "r²SCAN", "program": "dft", "known_error": "In our tests on 21 metals, its reflectance near 633 nm missed the measured one by 4 percentage points in the median, but by 19 to 28 in copper, TiN and AuAl₂, and in an earlier test by 38 in VN."}, "notes": ["The spectrum is that of independent particles, without local fields or spin–orbit coupling. The free electrons' damping isn't calculated, but taken as 0.1 eV. The transitions between bands are smeared by 0.1 eV, and their lifetimes, which would smooth peaks and dips, are left out.", "A reflectance is a flat surface's at normal incidence, and the colour is that of its mirror reflection in daylight. They and ε are means over polarisations. The film is free-standing and has that mean ε, and the sunlight is AM1.5G. The sphere is far smaller than the wavelength, and a value for a range is a mean over photon energy.", "The lowest plasmon is taken as the first energy at which ε₁ rises through zero with an ε₂ under 2, or under 5 if that zero is sharp. The strongest peak of energy loss can lie far higher. Over 8 eV ε₁ often grazes zero, so the plasmon can be many eV wide, and another zero could have counted. Its energy hasn't been tested against measurement."], "structure": {"cell": {"a": 5.467, "c": 4.331}, "sites": [["Ta", "1a", 0, 0, 0], ["Ru", "1d", "1/3", "2/3", 0.5], ["Ru", "3j", 0.4965, 0.5035, 0], ["Ru", "3k", 0.8284, 0.1716, 0.5]], "relaxed_in": "r²SCAN", "starting_structure": "an ordered model of a disordered alloy, made by putting other elements into a structure from the Materials Project or the Crystallography Open Database and relaxing it with the learned potential PET-OMat"}, "values": {"unscreened_plasma_energy_of_free_electrons_eV": 5.8, "least_unscreened_plasma_energy_over_polarisations_eV": 5.32, "polarisation_of_plasmon_and_onset": "along c", "lowest_plasmon_eV": 11.14, "interband_onset_eV": null, "reflectance_percent": {"450 nm": 67, "550 nm": 70, "633 nm": 70, "650 nm": 70}, "permittivity_at_633_nm": {"ε1": -10, "ε2": 46}, "interband_ε2": {"0.5 eV": 136, "0.75 eV": 71, "1 eV": 53, "1.25 eV": 51, "1.5 eV": 50, "2 eV": 44, "3 eV": 26, "5 eV": 13}, "plasmonic_quality_−ε1/ε2_at_633_nm": 0.22, "colour_CIELAB": {"L*": 87, "a*": -1, "b*": 2, "C*": 2}, "sunlight_absorbed_by_an_opaque_piece_percent": 29, "daylight_through_a_10_nm_film_percent": 9, "width_of_hyperbolic_range_eV": 0.0, "absorption_of_a_small_sphere_in_water_um2_per_um3": {"400 to 700 nm": 7.6, "700 to 1350 nm": 2.6}, "mean_interband_ε2_from_800_to_2500_nm": 65}, "ground_state": {"method": "r²SCAN", "program": "dft", "energy_above_hull_meV_per_atom": 39, "magnetic_order": "none"}, "notes_on_the_results": {"notes": ["The free electrons' plasma energy is 5.80 eV (5.3 across c and 6.7 along c). The plasmon is given for light polarised along c, where the crystal conducts best. With the transitions between bands, the lowest plasmon lies at 11.14 eV, where that polarisation's ε₁ rises through zero and ε₂, with the free electrons' part, is 1.3.", "For light polarised along c, the ε₂ of the transitions between bands is already over 1 at 0.3 eV, the lowest energy that is looked at, so no onset is given. A clear window, in which it stays under 1 just above the plasmon, is looked for only where the plasmon lies under 5 eV.", "The absorption of a small sphere of it in water has no strong, clear peak between 0.5 and 5 eV, but rises to 30 μm² per μm³ by 5 eV. The sphere's plasmon needs ε₁ near −3.5 and a small ε₂.", "From 1.20 eV to 1.75 eV, ε₁ is negative for one polarisation and positive for another. But to count as hyperbolic it has to be larger in size than ε₂ in both, and no such range is 0.05 eV wide. Within that stretch it comes nearest at 1.52 eV, where ε is 6.3 + 53i across c and −24 + 49i along c."]}, "run_times": {"this_property": ["r²SCAN single point with independent-particle optics (8 atoms, 640 k-points, 76 empty bands): 59 min on 4 vCPUs (Intel Xeon)."]}}